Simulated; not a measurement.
{"material": "amorphous SiO₂/largely crystalline HfO₂ with an oxide layer of 50% Ga and 50% V", "family": "dipole layers between amorphous silica and largely crystalline hafnia", "design": {"dopant": "V", "codopant": "Ga", "share": 50}, "added_cations_1e14_per_cm2": {"Ga": 3.63, "V": 3.63}, "method": "Learned potentials made this structure. NEP89 quenched the two films, and PET-MAD relaxed them, and then, with every mass set to 25 u, melted the middle of the stack at 5000 K, held it at 3200 K for 4.5 ps, cooled it to 1400 K in 9 ps and then to 100 K, and relaxed it. r²SCAN at 500 eV (PAW, Γ point, dipole correction) then relaxed it for up to 12 steps, towards 0.12 eV/Å. Atoms tagged 0 stayed where the potentials put them, and those tagged 2 moved as one body. The undoped stacks' and crystalline oxides' values were calculated beforehand in the DFT code, with the same PAW files. A threshold shift is the vacuum step of a blank, which is the same stack with a layer of HfO₂, less this stack's.", "check_against_measurements": "This method missed its check: for six elements, differences between mean shifts were 0.32 V off, where 0.25 was allowed and predicting no change gives 0.44. That supports a large change's direction, and not its size. The other quantities are unchecked. No measured shift was compared for Ga. No measured shift was compared for V.", "limits": "There is no silicon channel, gate metal or fixed charge, and the layer was put at the interface by hand. The potentials have no explicit long-range electrostatics. PET-MAD's energies favour large dipoles more than r²SCAN's do, so it probably exaggerates differences between layers. The slab's free faces can set its gap. The melt's height is fixed by an assumed volume for each oxide, which the added thickness mostly repeats.", "note": "This is one small glass. Its step scatters from glass to glass by 0.6 to 1.2 V, depending on the layer, so only the mean of many is a prediction. A state's shares are as the DFT code divides it among the atoms, and another division would give other shares.", "zero_of_the_shifts": "The blank only adds HfO₂ to HfO₂, which should shift nothing, yet its vacuum step lies 0.26 ± 0.05 V from that of the stack with no layer, for an unknown cause. So the zero of these shifts is unsure by about that much, and those from the blank were mostly more negative than the measured ones. This layer's mean shift is negative from the blank and positive from the stack with no layer, so the calculation doesn't show which way it moves a threshold.", "threshold_shift_of_all_cells_V": {"mean": -0.063, "standard_error": 0.073, "cells": 124, "mean_from_the_stack_with_no_layer": 0.216}, "r2SCAN": {"vacuum_step_hafnia_less_silica_eV": -1.575, "slab_gap_eV": 2.077, "highest_filled_state_shares": {"O": 0.94, "Si": 0.0, "Hf": 0.01, "Ga": 0.04, "V": 0.01}, "lowest_empty_state_shares": {"O": 0.25, "Si": 0.0, "Hf": 0.04, "Ga": 0.0, "V": 0.72}, "threshold_shift_V": 0.279, "largest_force_left_eV_per_angstrom": 0.086, "dopants": {"Ga": {"effective_coordination_number": 4.06, "oxygen_bond_angstrom": 1.862, "share_of_its_oxygens_on_Si": 0.19, "share_of_its_oxygens_on_Hf": 0.69}, "V": {"effective_coordination_number": 4.14, "oxygen_bond_angstrom": 1.734, "share_of_its_oxygens_on_Si": 0.24, "share_of_its_oxygens_on_Hf": 0.65}}, "Si_O_Si_bridges": 44, "oxygens_on_one_Si": 8, "O_O_bonds": 0}, "structure_from_the_learned_potentials": {"cell_angstrom": [10.5, 10.5, 29.0], "elements": "O O Si O O O O Si O O O Si O O O Si O Si Si O O O O O O O Si O Si Si O O O Si O O Si O Si O Si O O O O Si O O Si O Si O O O O Si O O Si O O Si Si O O Si Si O Si Si O O O O Hf O O O O O O O O O Hf Hf O Hf Hf O O Hf O Hf O O O Hf O Hf Hf O O O O O O Hf Hf O O O Hf Hf O O Hf O Hf O O Hf O O O Hf O O O O Hf Hf O Hf O O O Hf O O O O Hf Hf O O O O Ga O O O Ga V V O Ga O O Ga O O O V V O O O", "tags": "100010011000011001001011001001101010111110011001111100111000010011110011221211122212221211122112112121212221221112121211222212211112221121112121111111111111111111111111", "positions_angstrom": [[6.439, 9.087, 9.83], [10.329, 9.98, 5.365], [3.38, 1.358, 6.068], [6.757, 5.049, 8.262], [0.648, 9.143, 9.878], [6.169, 8.656, 5.564], [4.841, 9.188, 7.747], [4.536, 7.72, 13.57], [4.444, 6.171, 9.58], [3.032, 5.545, 5.139], [8.821, 7.913, 5.441], [7.364, 7.682, 6.108], [7.902, 3.769, 6.293], [9.009, 7.462, 14.479], [3.199, 2.217, 10.418], [0.332, 0.782, 6.183], [10.494, 8.426, 7.473], [4.142, 2.075, 9.113], [10.331, 9.633, 8.562], [9.469, 2.91, 8.289], [8.992, 4.689, 10.26], [4.723, 3.605, 8.889], [2.143, 7.136, 10.753], [5.089, 0.775, 9.47], [10.488, 4.592, 6.585], [1.016, 7.548, 5.174], [10.066, 3.703, 9.6], [3.54, 8.05, 5.802], [9.413, 3.357, 6.728], [3.756, 7.276, 10.598], [10.028, 1.619, 15.404], [0.295, 0.471, 7.786], [10.489, 2.688, 10.769], [10.304, 8.426, 5.843], [4.412, 7.109, 12.077], [1.853, 0.997, 5.747], [0.993, 8.218, 11.174], [8.122, 6.086, 12.401], [3.31, 2.052, 12.051], [3.09, 4.83, 16.46], [0.25, 2.392, 12.346], [9.912, 2.078, 5.861], [6.963, 6.157, 5.804], [6.434, 4.992, 10.73], [0.834, 4.588, 9.055], [3.625, 4.202, 5.906], [1.872, 6.428, 7.305], [1.446, 9.246, 12.322], [7.734, 8.408, 9.178], [3.932, 8.827, 10.113], [5.533, 4.94, 9.377], [6.756, 8.616, 16.782], [3.558, 1.579, 7.675], [3.666, 2.724, 5.216], [3.394, 8.791, 13.936], [5.045, 9.662, 9.279], [8.164, 10.077, 14.664], [4.324, 0.111, 5.601], [2.386, 6.914, 5.821], [5.187, 4.408, 6.273], [7.48, 7.823, 7.707], [8.983, 7.383, 12.866], [4.714, 9.126, 6.145], [2.556, 3.998, 7.129], [10.322, 7.369, 11.929], [7.9, 5.702, 10.838], [2.505, 9.968, 13.289], [1.853, 2.557, 12.594], [6.7, 4.818, 6.65], [1.29, 4.928, 7.541], [8.095, 7.107, 10.048], [8.793, 9.628, 9.056], [6.377, 5.722, 23.796], [1.127, 8.476, 22.036], [2.69, 3.369, 17.947], [1.119, 5.748, 21.844], [4.604, 9.331, 18.599], [2.858, 2.119, 16.384], [7.97, 4.531, 18.288], [4.631, 8.478, 22.024], [4.63, 0.503, 21.839], [6.378, 0.472, 23.792], [9.64, 7.313, 20.278], [2.875, 5.724, 23.79], [9.88, 9.596, 22.333], [8.125, 1.759, 23.429], [4.611, 4.017, 18.447], [8.126, 7.008, 23.426], [1.286, 0.617, 16.46], [2.766, 9.911, 20.185], [2.82, 4.628, 20.176], [4.627, 1.761, 23.422], [4.626, 3.227, 22.033], [4.674, 0.564, 19.689], [5.947, 8.537, 13.674], [9.877, 8.161, 23.861], [8.78, 9.695, 18.166], [8.24, 0.638, 19.663], [6.375, 8.163, 23.848], [4.629, 5.736, 19.615], [4.627, 7.013, 23.417], [8.26, 8.809, 12.336], [6.375, 2.913, 23.857], [6.588, 9.822, 20.021], [1.123, 3.224, 22.033], [9.874, 5.719, 23.796], [8.133, 8.473, 22.035], [1.162, 0.871, 19.764], [9.872, 4.343, 22.326], [9.874, 2.911, 23.854], [6.402, 1.826, 20.126], [9.851, 4.705, 20.107], [9.743, 3.403, 18.408], [2.874, 4.344, 22.326], [9.928, 9.855, 20.253], [2.88, 8.163, 23.847], [2.695, 8.734, 18.296], [9.88, 0.471, 23.805], [8.611, 8.516, 16.205], [2.668, 7.489, 16.634], [2.874, 2.912, 23.853], [2.88, 9.596, 22.322], [8.132, 0.497, 21.848], [4.628, 5.748, 21.84], [3.046, 7.054, 19.553], [1.125, 1.76, 23.425], [2.881, 0.472, 23.79], [5.341, 0.806, 14.923], [0.878, 7.593, 18.545], [5.248, 1.466, 17.9], [6.435, 3.106, 18.643], [6.377, 4.344, 22.327], [8.123, 3.22, 22.033], [1.124, 7.01, 23.425], [9.898, 1.95, 19.969], [6.37, 7.067, 19.602], [8.124, 5.747, 21.844], [1.247, 5.911, 19.755], [2.959, 1.847, 19.439], [8.143, 2.012, 18.14], [1.122, 0.501, 21.844], [1.016, 10.029, 18.243], [6.384, 9.596, 22.322], [8.068, 5.957, 19.692], [0.832, 2.074, 17.902], [4.897, 6.456, 17.613], [3.046, 10.133, 16.755], [8.856, 7.26, 17.961], [10.082, 0.097, 14.245], [6.697, 0.639, 12.565], [7.476, 2.803, 14.477], [1.626, 0.245, 14.405], [5.923, 1.998, 13.712], [7.147, 9.724, 13.31], [9.152, 3.033, 14.87], [4.61, 2.773, 12.694], [6.268, 8.567, 18.52], [6.399, 4.597, 20.216], [10.076, 0.944, 12.643], [4.345, 0.934, 16.362], [3.423, 0.466, 12.423], [9.451, 3.962, 16.21], [4.532, 6.548, 14.676], [3.824, 6.321, 16.305], [9.888, 8.42, 18.983], [10.366, 9.601, 15.846], [10.028, 3.478, 13.383], [1.044, 4.59, 18.238]]}, "structure_after_r2SCAN": {"cell_angstrom": [10.5, 10.5, 29.0], "elements": "O O Si O O O O Si O O O Si O O O Si O Si Si O O O O O O O Si O Si Si O O O Si O O Si O Si O Si O O O O Si O O Si O Si O O O O Si O O Si O O Si Si O O Si Si O Si Si O O O O Hf O O O O O O O O O Hf Hf O Hf Hf O O Hf O Hf O O O Hf O Hf Hf O O O O O O Hf Hf O O O Hf Hf O O Hf O Hf O O Hf O O O Hf O O O O Hf Hf O Hf O O O Hf O O O O Hf Hf O O O O Ga O O O Ga V V O Ga O O Ga O O O V V O O O", "tags": "100010011000011001001011001001101010111110011001111100111000010011110011221211122212221211122112112121212221221112121211222212211112221121112121111111111111111111111111", "positions_angstrom": [[6.451, 9.057, 9.839], [10.329, 9.98, 5.365], [3.38, 1.358, 6.068], [6.757, 5.049, 8.262], [0.704, 9.144, 9.838], [6.169, 8.656, 5.564], [4.841, 9.188, 7.747], [4.749, 7.755, 13.39], [4.494, 6.205, 9.461], [3.032, 5.545, 5.139], [8.821, 7.913, 5.441], [7.364, 7.682, 6.108], [7.902, 3.769, 6.293], [9.173, 7.503, 14.336], [3.209, 2.173, 10.353], [0.332, 0.782, 6.183], [10.494, 8.426, 7.473], [4.182, 2.066, 9.08], [10.331, 9.633, 8.562], [9.469, 2.91, 8.289], [8.978, 4.609, 10.301], [4.723, 3.605, 8.889], [2.218, 7.09, 10.632], [5.164, 0.79, 9.425], [10.488, 4.592, 6.585], [1.016, 7.548, 5.174], [10.084, 3.705, 9.58], [3.54, 8.05, 5.802], [9.413, 3.357, 6.728], [3.818, 7.289, 10.492], [10.201, 1.656, 15.209], [0.295, 0.471, 7.786], [10.643, 2.677, 10.664], [10.304, 8.426, 5.843], [4.534, 7.099, 11.934], [1.853, 0.997, 5.747], [1.087, 8.174, 11.079], [8.165, 6.109, 12.362], [3.42, 2.034, 11.966], [3.351, 4.868, 16.191], [0.405, 2.383, 12.226], [9.912, 2.078, 5.861], [6.963, 6.157, 5.804], [6.424, 4.998, 10.724], [0.81, 4.646, 9.05], [3.625, 4.202, 5.906], [1.872, 6.428, 7.305], [1.581, 9.174, 12.234], [7.75, 8.386, 9.178], [3.943, 8.865, 10.084], [5.541, 4.938, 9.359], [6.928, 8.703, 16.578], [3.558, 1.579, 7.675], [3.666, 2.724, 5.216], [3.581, 8.777, 13.8], [5.082, 9.675, 9.262], [8.322, 10.128, 14.466], [4.324, 0.111, 5.601], [2.386, 6.914, 5.821], [5.187, 4.408, 6.273], [7.48, 7.823, 7.707], [9.098, 7.384, 12.735], [4.714, 9.126, 6.145], [2.556, 3.998, 7.129], [10.432, 7.294, 11.813], [7.906, 5.675, 10.818], [2.663, 9.925, 13.149], [1.99, 2.547, 12.556], [6.7, 4.818, 6.65], [1.29, 4.928, 7.541], [8.126, 7.062, 10.006], [8.806, 9.611, 9.082], [6.612, 5.832, 23.548], [1.361, 8.586, 21.788], [2.916, 3.445, 17.666], [1.353, 5.859, 21.596], [4.824, 9.398, 18.392], [3.078, 2.17, 16.13], [8.2, 4.609, 18.061], [4.865, 8.588, 21.776], [4.864, 0.613, 21.591], [6.612, 0.582, 23.544], [9.888, 7.419, 20.06], [3.109, 5.834, 23.542], [10.114, 9.706, 22.085], [8.36, 1.869, 23.181], [4.828, 4.07, 18.225], [8.36, 7.118, 23.178], [1.486, 0.673, 16.254], [2.985, 10.006, 19.94], [3.047, 4.717, 19.941], [4.861, 1.871, 23.175], [4.86, 3.337, 21.786], [4.891, 0.654, 19.436], [6.128, 8.624, 13.402], [10.111, 8.271, 23.613], [8.958, 9.748, 17.976], [8.458, 0.733, 19.425], [6.609, 8.274, 23.6], [4.857, 5.799, 19.377], [4.861, 7.123, 23.17], [8.456, 8.834, 12.166], [6.609, 3.023, 23.609], [6.81, 9.912, 19.8], [1.357, 3.334, 21.785], [10.108, 5.829, 23.548], [8.367, 8.583, 21.788], [1.394, 0.966, 19.525], [10.106, 4.453, 22.078], [10.108, 3.021, 23.606], [6.624, 1.911, 19.874], [10.088, 4.804, 19.858], [9.97, 3.486, 18.171], [3.108, 4.454, 22.078], [10.169, 9.947, 20.013], [3.115, 8.273, 23.599], [2.917, 8.804, 18.061], [10.115, 0.581, 23.557], [8.774, 8.578, 16.019], [2.948, 7.546, 16.403], [3.109, 3.022, 23.605], [3.114, 9.706, 22.074], [8.367, 0.607, 21.6], [4.862, 5.858, 21.593], [3.272, 7.12, 19.294], [1.36, 1.87, 23.177], [3.116, 0.582, 23.542], [5.556, 0.822, 14.679], [1.095, 7.661, 18.289], [5.475, 1.528, 17.644], [6.662, 3.186, 18.397], [6.611, 4.454, 22.08], [8.358, 3.33, 21.785], [1.358, 7.12, 23.177], [10.121, 2.04, 19.725], [6.598, 7.155, 19.388], [8.359, 5.857, 21.596], [1.475, 5.985, 19.502], [3.186, 1.928, 19.183], [8.369, 2.081, 17.896], [1.357, 0.611, 21.596], [1.216, 10.091, 18.025], [6.618, 9.706, 22.074], [8.303, 6.053, 19.447], [1.062, 2.156, 17.664], [5.158, 6.48, 17.389], [3.254, 10.201, 16.548], [9.071, 7.327, 17.759], [10.251, 0.095, 14.09], [6.939, 0.729, 12.322], [7.634, 2.846, 14.298], [1.788, 0.235, 14.239], [6.111, 2.042, 13.486], [7.342, 9.804, 13.081], [9.313, 3.063, 14.687], [4.742, 2.78, 12.524], [6.492, 8.657, 18.324], [6.632, 4.685, 19.967], [10.23, 0.938, 12.501], [4.558, 0.979, 16.117], [3.569, 0.446, 12.302], [9.651, 4.02, 15.993], [4.874, 6.592, 14.5], [4.09, 6.365, 16.08], [10.125, 8.511, 18.759], [10.528, 9.646, 15.697], [10.164, 3.502, 13.208], [1.277, 4.672, 17.986]]}, "run_times": ["melt and quench of 2 cells with the learned potential PET-MAD, 64 runs (168 atoms): 2,579 to 6,578 s each on 4 vCPUs (AMD EPYC, Intel Xeon).", "r²SCAN relaxation, 128 runs (168 atoms): 126 to 1,663 s each on 16 vCPUs (AMD EPYC, Intel Xeon).", "HSE06 single point, 4 runs (168 atoms): 616 to 1,709 s each on 16 vCPUs (AMD EPYC, Intel Xeon)."]}